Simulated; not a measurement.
{"formula": "MgMnB2O5", "space_group": "P-1", "property": "refractive index and optical absorption", "method": {"name": "r²SCAN+U by independent particles, moved to HSE06's gap, without excitons, local fields, phonons or spin–orbit coupling", "program": "dft", "known_error": "We have no test on magnets, and in our tests on 54 other crystals with direct gaps over 1.2 eV, it missed the refractive index measured below the gap by 3% on average."}, "notes": ["In a magnet one shift for all transitions is crude, and those within an ion's own shell, which colour many such crystals, are missing.", "The onsets share the error of HSE06's gap. We have no test on such salts of divalent manganese, and in our tests on ten ionic halides without moments, to which it gave 4 to 6 eV, HSE06 was 1.1 to 2.6 eV narrower than the measured band gap.", "The remaining notes are on the crystal's structure and ground state.", "In our tests on oxides of divalent Mn or Ni, the gap in r²SCAN with a U was mostly too narrow, by up to 1.8 eV.", "r²SCAN+U can choose the wrong magnetic order, or give one to a crystal that really has none."], "values": {"refractive_index_at_long_wavelengths": 1.69, "electronic_permittivity": 2.85, "refractive_index_at_589_nm": 1.7, "refractive_index_at_589_nm_by_polarisation": {"at 34° from a": 1.66, "at 39° from b": 1.72, "at 43° from c": 1.74}, "birefringence_at_long_wavelengths": 0.078, "birefringence_at_589_nm": 0.081, "abbe_number": 61, "onset_of_direct_absorption_at_1_per_μm_eV": 6.04, "onset_above_band_gap_eV": 0.94, "onset_of_direct_absorption_at_10_per_μm_eV": 6.9, "direct_absorption_at_589_nm_per_μm": 0, "efficiency_of_an_ideal_solar_cell_0.5_μm_thick_by_direct_absorption_percent": 0.0}, "structure": {"cell": {"a": 3.18, "b": 6.181, "c": 9.411, "alpha": 104.24, "beta": 89.98, "gamma": 92.13}, "sites": [["Mg", "2i", 0.2316, 0.3699, 0.0987], ["Mn", "2i", 0.2527, 0.7826, 0.6375], ["B", "2i", 0.3168, 0.3196, 0.6536], ["B", "2i", 0.3256, 0.8793, 0.165], ["O", "2i", 0.2117, 0.0905, 0.174], ["O", "2i", 0.2432, 0.2822, 0.5085], ["O", "2i", 0.2644, 0.52, 0.7512], ["O", "2i", 0.2645, 0.6953, 0.0519], ["O", "2i", 0.4681, 0.1407, 0.7044]], "relaxed_in": "r²SCAN+U (U = 1.7 eV on Mn)", "starting_structure": "a calculated one from the Materials Project"}, "ground_state": {"method": "r²SCAN+U", "program": "dft", "energy_above_hull_meV_per_atom": 0, "magnetic_order": "antiferromagnetic"}, "notes_on_the_results": {"notes": ["Every transition is moved up by 1.00 eV, which makes the least direct gap 5.11 eV, as in HSE06. That is also its band gap, to within 0.02 eV.", "The transition across r²SCAN+U's least direct gap is forbidden or nearly so: its Kane energy 2|p|²/m is under 0.01 eV. The first transition at that point whose mean Kane energy is 1 eV or more lies 2.15 eV higher.", "Direct absorption that is under 1 per μm, but can still matter in a thick piece, begins at the least direct gap of 5.11 eV.", "Some polarisation reaches 1 per μm at 5.99 eV, and at 6.20 eV all of them do, a spread of 0.21 eV. The first polarisation lies at 24° from a and the last at 22° from b, 68° apart.", "Up to 12 eV, the mean ε₂, smoothed, has peaks of 1.2 at 7.7 eV and 3.1 at 10.1 eV."]}, "run_times": {"this_property": ["HSE06 single point with band energies (36 atoms, 18 k-points, bands at 7 k-points, spin-polarised): 53 s on 16 vCPUs (AMD EPYC).", "r²SCAN+U single point with independent-particle optics, 2 runs (36 atoms, 108 k-points, spin-polarised): 55 s (1 k-point for the optics, 75 empty bands) and 24 min (108 empty bands) on 16 vCPUs (AMD EPYC).", "Together these used 6.9 vCPU-hours."]}}